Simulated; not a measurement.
{"material": "amorphous SiO₂/largely crystalline HfO₂ with an oxide layer of 50% Mo and 50% Ta", "family": "dipole layers between amorphous silica and largely crystalline hafnia", "design": {"dopant": "Mo", "codopant": "Ta", "share": 50}, "added_cations_1e14_per_cm2": {"Mo": 3.63, "Ta": 3.63}, "method": "Learned potentials made this structure. NEP89 quenched the two films, and PET-MAD relaxed them, and then, with every mass set to 25 u, melted the middle of the stack at 5000 K, held it at 3200 K for 4.5 ps, cooled it to 1400 K in 9 ps and then to 100 K, and relaxed it. r²SCAN at 500 eV (PAW, Γ point, dipole correction) then relaxed it for up to 12 steps, towards 0.12 eV/Å. Atoms tagged 0 stayed where the potentials put them, and those tagged 2 moved as one body. The undoped stacks' and crystalline oxides' values were calculated beforehand in the DFT code, with the same PAW files. A threshold shift is the vacuum step of a blank, which is the same stack with a layer of HfO₂, less this stack's.", "check_against_measurements": "This method missed its check: for six elements, differences between mean shifts were 0.32 V off, where 0.25 was allowed and predicting no change gives 0.44. That supports a large change's direction, and not its size. The other quantities are unchecked. No measured shift was compared for Mo.", "limits": "There is no silicon channel, gate metal or fixed charge, and the layer was put at the interface by hand. The potentials have no explicit long-range electrostatics. PET-MAD's energies favour large dipoles more than r²SCAN's do, so it probably exaggerates differences between layers. The slab's free faces can set its gap. The melt's height is fixed by an assumed volume for each oxide, which the added thickness mostly repeats.", "note": "This is one small glass. Its step scatters from glass to glass by 0.6 to 1.2 V, depending on the layer, so only the mean of many is a prediction. A state's shares are as the DFT code divides it among the atoms, and another division would give other shares.", "zero_of_the_shifts": "The blank only adds HfO₂ to HfO₂, which should shift nothing, yet its vacuum step lies 0.26 ± 0.05 V from that of the stack with no layer, for an unknown cause. So the zero of these shifts is unsure by about that much, and those from the blank were mostly more negative than the measured ones.", "threshold_shift_of_all_cells_V": {"mean": -0.344, "standard_error": 0.074, "cells": 125, "mean_from_the_stack_with_no_layer": -0.078}, "r2SCAN": {"vacuum_step_hafnia_less_silica_eV": -1.154, "slab_gap_eV": 2.275, "highest_filled_state_shares": {"Si": 0.0, "O": 0.96, "Hf": 0.04, "Mo": 0.0, "Ta": 0.0}, "lowest_empty_state_shares": {"Si": 0.0, "O": 0.36, "Hf": 0.04, "Mo": 0.59, "Ta": 0.01}, "threshold_shift_V": -0.712, "largest_force_left_eV_per_angstrom": 0.093, "dopants": {"Mo": {"effective_coordination_number": 4.06, "oxygen_bond_angstrom": 1.807, "share_of_its_oxygens_on_Si": 0.13, "share_of_its_oxygens_on_Hf": 0.4}, "Ta": {"effective_coordination_number": 4.92, "oxygen_bond_angstrom": 1.937, "share_of_its_oxygens_on_Si": 0.16, "share_of_its_oxygens_on_Hf": 0.74}}, "Si_O_Si_bridges": 45, "oxygens_on_one_Si": 6, "O_O_bonds": 0}, "structure_from_the_learned_potentials": {"cell_angstrom": [10.5, 10.5, 30.0], "elements": "Si O O O O Si O Si O O O O O O O O Si O O O O Si Si O Si Si Si Si O O O O O O O O O Si O O O Si Si O O O Si O Si Si Si Si O O Si O O O O O O O Si Si O O Si Si O Si O O O O O O O Hf O O O O O O Hf Hf Hf Hf Hf Hf Hf O O Hf Hf Hf Hf Hf Hf Hf Hf Hf Hf O O O O O Hf O O O Hf O O Hf O O O O O O O O O O O O O Hf O O Hf O O O O O Hf O O O O O O O O O O O O O O Mo O O O Mo O Mo Ta Mo O O O Ta Ta Ta O O O O O O", "tags": "000001100110010111111111100010001000000110111110011101001001010011111110221112121112121112222121111112212212211121221112221222122211222211122112111111111111111111111111111111", "positions_angstrom": [[9.438, 1.567, 7.279], [3.667, 6.087, 7.439], [10.252, 8.343, 5.659], [7.912, 2.169, 7.432], [0.241, 3.894, 8.56], [1.03, 8.42, 11.63], [5.236, 2.676, 13.648], [0.986, 3.529, 7.187], [6.335, 0.138, 7.194], [6.784, 5.676, 11.452], [4.745, 10.19, 10.639], [3.45, 8.221, 8.962], [4.907, 9.695, 5.302], [1.76, 2.408, 10.283], [9.073, 8.654, 8.158], [2.912, 3.584, 12.622], [0.296, 5.624, 12.478], [6.512, 1.261, 11.827], [0.57, 5.083, 10.929], [4.123, 9.434, 13.188], [2.614, 8.626, 11.297], [6.357, 6.991, 10.626], [6.701, 2.226, 13.137], [0.952, 5.197, 13.919], [10.031, 4.862, 9.655], [6.342, 1.71, 7.549], [2.511, 9.424, 8.372], [1.383, 8.343, 5.862], [0.572, 9.52, 12.714], [2.467, 2.821, 7.309], [5.47, 8.047, 7.242], [5.261, 2.635, 6.733], [7.559, 3.498, 12.654], [9.355, 0.16, 6.499], [1.267, 4.969, 6.513], [10.402, 2.577, 6.423], [9.43, 6.233, 8.899], [3.481, 10.419, 5.714], [10.253, 1.352, 8.673], [1.777, 10.391, 9.434], [5.51, 6.523, 9.313], [2.72, 5.62, 6.192], [3.995, 3.705, 13.841], [8.717, 4.19, 10.358], [5.985, 1.662, 9.166], [5.282, 7.835, 11.5], [2.748, 2.346, 11.587], [7.583, 8.795, 5.914], [6.082, 9.27, 6.378], [5.418, 1.181, 10.611], [4.169, 9.012, 11.608], [9.191, 7.744, 9.473], [2.229, 6.995, 5.428], [10.4, 0.879, 11.149], [9.071, 9.065, 6.57], [2.196, 9.582, 5.143], [1.795, 7.46, 17.183], [1.453, 8.596, 7.468], [3.56, 4.339, 5.526], [7.743, 7.792, 10.252], [3.37, 10.364, 7.354], [10.462, 8.262, 10.382], [4.518, 7.212, 8.251], [3.714, 2.834, 6.212], [7.55, 1.59, 14.391], [9.177, 5.553, 12.583], [0.581, 0.62, 12.605], [8.049, 4.719, 11.759], [2.135, 1.128, 12.492], [0.807, 1.15, 9.846], [4.216, 2.18, 10.973], [3.457, 1.497, 5.283], [0.169, 9.748, 22.83], [3.673, 1.974, 23.038], [1.938, 5.907, 20.898], [9.022, 0.623, 20.875], [7.185, 0.789, 19.218], [7.172, 0.501, 24.419], [5.307, 3.319, 21.162], [7.167, 9.747, 22.832], [3.355, 3.576, 15.307], [8.699, 5.853, 20.685], [5.433, 0.52, 21.036], [5.419, 6.908, 24.85], [7.092, 4.661, 20.725], [3.671, 0.5, 24.417], [8.818, 2.114, 19.469], [7.342, 9.887, 20.703], [1.932, 7.248, 19.274], [1.92, 8.339, 23.314], [8.92, 3.092, 23.334], [8.918, 4.466, 24.803], [1.921, 1.651, 24.854], [8.68, 6.836, 18.741], [5.42, 8.338, 23.314], [0.211, 9.909, 20.702], [0.351, 8.996, 16.902], [3.4, 4.017, 17.282], [3.401, 4.464, 20.705], [5.491, 1.961, 19.604], [3.808, 9.78, 20.672], [7.169, 5.758, 24.429], [3.669, 5.758, 24.428], [5.497, 8.494, 21.203], [8.919, 6.907, 24.849], [5.418, 9.712, 24.781], [3.525, 2.847, 19.244], [1.918, 4.466, 24.803], [5.421, 3.09, 23.335], [2.056, 0.218, 17.493], [6.618, 0.181, 16.683], [9.076, 5.406, 17.287], [0.169, 5.757, 24.427], [1.427, 4.99, 16.673], [3.668, 4.498, 22.849], [0.171, 0.501, 24.418], [9.922, 0.131, 16.125], [4.654, 5.213, 13.694], [0.085, 7.634, 15.307], [0.169, 4.499, 22.848], [5.42, 4.466, 24.803], [7.17, 4.5, 22.848], [1.985, 8.607, 21.151], [0.17, 1.976, 23.039], [8.923, 9.711, 24.782], [1.919, 6.907, 24.848], [4.342, 0.549, 15.162], [3.67, 7.222, 23.033], [0.169, 7.221, 23.031], [8.92, 8.337, 23.314], [8.849, 3.338, 21.21], [10.067, 3.342, 15.375], [1.922, 3.09, 23.334], [8.921, 1.65, 24.856], [7.17, 7.221, 23.031], [7.172, 1.976, 23.04], [1.76, 3.411, 21.201], [5.28, 5.87, 20.968], [0.101, 4.868, 20.761], [5.423, 1.651, 24.857], [1.921, 9.713, 24.783], [10.195, 3.727, 19.128], [9.064, 8.662, 21.102], [3.665, 9.746, 22.829], [5.543, 7.874, 14.871], [0.946, 7.085, 12.475], [3.884, 8.152, 19.277], [3.372, 5.441, 18.847], [9.033, 2.349, 17.327], [0.755, 8.981, 18.996], [2.045, 9.578, 15.19], [4.246, 0.383, 18.775], [2.257, 0.598, 20.515], [2.046, 1.378, 18.754], [4.264, 9.159, 16.703], [0.287, 1.141, 19.229], [10.24, 1.319, 13.758], [5.516, 6.121, 15.065], [0.126, 6.35, 19.253], [4.983, 0.527, 16.818], [5.518, 7.213, 19.674], [3.664, 9.062, 14.962], [7.086, 3.272, 19.291], [3.056, 7.249, 14.761], [6.738, 5.917, 18.904], [10.231, 3.997, 17.174], [9.22, 1.641, 15.35], [1.432, 6.439, 15.364], [1.621, 2.833, 17.673], [7.06, 8.329, 19.325], [4.703, 5.522, 16.566], [7.11, 5.59, 15.095], [9.176, 8.299, 17.585], [4.929, 2.34, 17.29]]}, "structure_after_r2SCAN": {"cell_angstrom": [10.5, 10.5, 30.0], "elements": "Si O O O O Si O Si O O O O O O O O Si O O O O Si Si O Si Si Si Si O O O O O O O O O Si O O O Si Si O O O Si O Si Si Si Si O O Si O O O O O O O Si Si O O Si Si O Si O O O O O O O Hf O O O O O O Hf Hf Hf Hf Hf Hf Hf O O Hf Hf Hf Hf Hf Hf Hf Hf Hf Hf O O O O O Hf O O O Hf O O Hf O O O O O O O O O O O O O Hf O O Hf O O O O O Hf O O O O O O O O O O O O O O Mo O O O Mo O Mo Ta Mo O O O Ta Ta Ta O O O O O O", "tags": "000001100110010111111111100010001000000110111110011101001001010011111110221112121112121112222121111112212212211121221112221222122211222211122112111111111111111111111111111111", "positions_angstrom": [[9.438, 1.567, 7.279], [3.667, 6.087, 7.439], [10.252, 8.343, 5.659], [7.912, 2.169, 7.432], [0.241, 3.894, 8.56], [0.975, 8.318, 11.632], [5.142, 2.57, 13.588], [0.986, 3.529, 7.187], [6.335, 0.138, 7.194], [6.752, 5.644, 11.433], [4.627, 10.125, 10.574], [3.45, 8.221, 8.962], [4.907, 9.695, 5.302], [1.692, 2.385, 10.264], [9.073, 8.654, 8.158], [2.848, 3.534, 12.551], [0.224, 5.518, 12.464], [6.418, 1.132, 11.766], [0.521, 5.034, 10.913], [4.044, 9.366, 13.128], [2.558, 8.467, 11.276], [6.339, 6.962, 10.611], [6.593, 2.129, 13.038], [0.895, 5.02, 13.864], [9.996, 4.845, 9.634], [6.342, 1.71, 7.549], [2.511, 9.424, 8.372], [1.383, 8.343, 5.862], [0.551, 9.45, 12.686], [2.467, 2.821, 7.309], [5.47, 8.047, 7.242], [5.261, 2.635, 6.733], [7.439, 3.399, 12.54], [9.355, 0.16, 6.499], [1.267, 4.969, 6.513], [10.402, 2.577, 6.423], [9.43, 6.233, 8.899], [3.481, 10.419, 5.714], [10.253, 1.352, 8.673], [1.77, 10.361, 9.451], [5.506, 6.499, 9.294], [2.72, 5.62, 6.192], [3.919, 3.62, 13.77], [8.667, 4.159, 10.298], [5.945, 1.627, 9.148], [5.26, 7.802, 11.478], [2.694, 2.288, 11.54], [7.583, 8.795, 5.914], [6.082, 9.27, 6.378], [5.333, 1.099, 10.551], [4.098, 8.931, 11.556], [9.163, 7.732, 9.464], [2.229, 6.995, 5.428], [10.351, 0.811, 11.129], [9.071, 9.065, 6.57], [2.196, 9.582, 5.143], [1.586, 7.31, 17.074], [1.453, 8.596, 7.468], [3.56, 4.339, 5.526], [7.716, 7.77, 10.237], [3.37, 10.364, 7.354], [10.422, 8.223, 10.381], [4.518, 7.212, 8.251], [3.714, 2.834, 6.212], [7.432, 1.467, 14.271], [9.11, 5.415, 12.577], [0.547, 0.544, 12.573], [7.984, 4.639, 11.706], [2.095, 1.064, 12.445], [0.778, 1.104, 9.845], [4.153, 2.119, 10.912], [3.457, 1.497, 5.283], [-0.113, 9.452, 22.66], [3.392, 1.678, 22.868], [1.723, 5.639, 20.667], [8.708, 0.331, 20.698], [6.897, 0.506, 19.032], [6.89, 0.206, 24.249], [5.074, 3.043, 21.011], [6.886, 9.452, 22.662], [3.248, 3.48, 15.221], [8.466, 5.568, 20.58], [5.156, 0.239, 20.837], [5.138, 6.613, 24.68], [6.862, 4.385, 20.574], [3.39, 0.204, 24.247], [8.567, 1.835, 19.305], [7.021, 9.569, 20.496], [1.63, 7.1, 19.17], [1.638, 8.043, 23.144], [8.639, 2.796, 23.164], [8.637, 4.17, 24.633], [1.64, 1.356, 24.684], [8.385, 6.646, 18.687], [5.139, 8.043, 23.144], [-0.076, 9.704, 20.543], [0.027, 8.763, 16.76], [3.268, 3.866, 17.186], [3.187, 4.218, 20.59], [5.24, 1.728, 19.445], [3.527, 9.535, 20.521], [6.888, 5.462, 24.259], [3.388, 5.463, 24.258], [5.17, 8.191, 21.031], [8.638, 6.612, 24.679], [5.137, 9.417, 24.611], [3.294, 2.717, 19.105], [1.636, 4.17, 24.633], [5.14, 2.795, 23.165], [1.702, -0.044, 17.337], [6.37, 0.063, 16.44], [8.848, 5.2, 17.221], [-0.112, 5.462, 24.257], [1.282, 4.827, 16.662], [3.387, 4.203, 22.679], [-0.111, 0.206, 24.247], [9.662, -0.101, 15.968], [4.602, 5.112, 13.621], [-0.112, 7.384, 15.19], [-0.112, 4.204, 22.678], [5.138, 4.171, 24.633], [6.889, 4.204, 22.678], [1.679, 8.338, 20.988], [-0.111, 1.681, 22.869], [8.641, 9.415, 24.612], [1.637, 6.612, 24.678], [4.036, 0.5, 15.048], [3.389, 6.926, 22.862], [-0.112, 6.926, 22.861], [8.639, 8.041, 23.144], [8.587, 3.044, 21.04], [9.863, 3.235, 15.284], [1.64, 2.795, 23.164], [8.64, 1.355, 24.686], [6.888, 6.926, 22.861], [6.891, 1.68, 22.87], [1.522, 3.161, 21.048], [5.063, 5.601, 20.921], [-0.133, 4.615, 20.609], [5.142, 1.355, 24.686], [1.64, 9.417, 24.612], [9.993, 3.456, 19.002], [8.767, 8.364, 20.862], [3.384, 9.451, 22.659], [5.378, 7.795, 14.798], [0.818, 7.003, 12.504], [3.575, 7.985, 19.127], [3.504, 5.347, 18.792], [8.853, 2.144, 17.185], [0.424, 8.761, 18.854], [1.85, 9.359, 15.023], [3.862, 0.269, 18.602], [1.974, 0.342, 20.367], [1.812, 1.13, 18.579], [4.049, 9.063, 16.579], [0.04, 0.897, 19.093], [10.203, 1.235, 13.724], [5.393, 6.041, 15.008], [-0.14, 6.136, 19.138], [4.745, 0.415, 16.647], [5.129, 6.83, 19.51], [3.482, 8.898, 14.845], [6.848, 2.996, 19.127], [2.927, 7.077, 14.672], [6.501, 5.611, 18.823], [10.042, 3.841, 17.078], [9.067, 1.487, 15.246], [1.301, 6.273, 15.318], [1.458, 2.58, 17.492], [6.671, 8.025, 19.133], [4.543, 5.409, 16.472], [6.999, 5.558, 15.073], [8.87, 8.052, 17.439], [4.749, 2.22, 17.178]]}, "run_times": ["melt and quench of 2 cells with the learned potential PET-MAD, 64 runs (174 atoms): 3,138 to 5,772 s each on 4 vCPUs (AMD EPYC, Intel Xeon).", "r²SCAN relaxation, 128 runs (174 atoms): 139 to 947 s each on 16 vCPUs (AMD EPYC, Intel Xeon).", "HSE06 single point, 4 runs (174 atoms): 534 to 1,585 s each on 16 vCPUs (AMD EPYC, Intel Xeon)."]}